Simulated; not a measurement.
{"formula": "CsPm(SeO4)2", "space_group": "P-3", "property": "electric field gradients and quadrupole couplings", "method": {"name": "r²SCAN", "program": "our DFT code", "known_error": "In our tests on 74 crystals, 83 quadrupole couplings of various elements lay typically 10% from the measured ones, and within 25% four times in five, though small ones can be far off."}, "notes": ["The gradients are for atoms at rest. Vzz is the tensor's principal value of largest size. A coupling is the size of eQVzz/h, for the isotope's tabulated quadrupole moment Q (Stone, IAEA, INDC(NDS)-0833, 2021). A site's number counts its element's sites in the structure's order.", "Any hyperfine field from the 4f moments of Pm is left out.", "The remaining notes are on the crystal's structure and ground state.", "Pm is calculated as trivalent, with its 4f electrons held in the core, so their moment and levels are left out. Its PAW file is pslibrary's, regenerated with an added f projector that was set by agreement with VASP.", "The gap in r²SCAN is usually too narrow, but the 4f levels that are left out, above all Pr's and Tb's, can really lie inside a wide gap, and make the real one narrower still."], "structure": {"cell": {"a": 5.552, "c": 8.979}, "sites": [["Cs", "1a", 0, 0, 0], ["Pm", "1b", 0, 0, 0.5], ["Se", "2d", "1/3", "2/3", 0.2743], ["O", "2d", "1/3", "2/3", 0.0944], ["O", "6g", 0.0878, 0.3646, 0.3396]], "relaxed_in": "r²SCAN", "starting_structure": "a calculated one from the Alexandria database"}, "values": {"sites": {"Cs": {"Vzz_1e21_V_per_m2": 5.64, "asymmetry": 0.0, "isotope": "133Cs", "quadrupole_coupling_size_MHz": 0.468, "highest_NQR_line_MHz": 0.1}, "Pm": {"Vzz_1e21_V_per_m2": null}, "Se": {"Vzz_1e21_V_per_m2": -6.21, "asymmetry": 0.0}, "O1": {"Vzz_1e21_V_per_m2": 18.1, "asymmetry": 0.0, "Vzz_axis": "along c (towards a neighbouring Se)", "isotope": "17O", "quadrupole_coupling_size_MHz": 11.2, "highest_NQR_line_MHz": 3.37}, "O2": {"Vzz_1e21_V_per_m2": 16.6, "asymmetry": 0.01, "Vzz_axis": "towards a neighbouring Se", "isotope": "17O", "quadrupole_coupling_size_MHz": 10.3, "highest_NQR_line_MHz": 3.08}}}, "ground_state": {"method": "r²SCAN", "program": "our DFT code", "energy_above_hull_meV_per_atom": 0, "magnetic_order_without_4f_moments": "none"}, "notes_on_the_results": {"notes": ["In 10²¹ V/m², Vzz comes out as −6.27 (asymmetry 0.00) at Pm. That isn't given as a value, since the 4f electrons are frozen as a round shell, which leaves out their own gradient.", "By Löwdin's projections, O1's p orbital along the axis of Vzz holds 1.34 electrons, and the two across it 1.78 each on average; O2's p orbital along the axis of Vzz holds 1.38 electrons, and the two across it 1.80 each on average. These counts move charge from anions to cations, so they compare only between sites with like neighbours, and to about 0.03 electron. In our tests such counts followed large changes of a gradient, but not always those of about 10%."]}, "run_times": {"this_property": ["Our DFT code, r²SCAN single point with electric field gradients (12 atoms, 192 k-points): 42 s on 4 vCPUs (Intel Xeon).", "Our DFT code, r²SCAN single point (12 atoms, 192 k-points): 27 s on 4 vCPUs (Intel Xeon).", "Together these used 4.6 vCPU-minutes."]}}